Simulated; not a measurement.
{"material": "amorphous La₅₆Al₂₇Hf₁₇ oxynitride with 23% N", "family": "amorphous high-κ oxides", "design": {"base": "La", "second": "Al", "second_percent": 27, "third": "Hf", "third_percent": 17, "fourth": null, "fourth_percent": 0, "nitrogen": 23}, "nominal_atomic_percent": {"Al": 11.15, "Hf": 7.02, "La": 23.13, "N": 13.5, "O": 45.2}, "method": "One cell of this glass, which learned potentials quenched from the melt and DFT then relaxed. One cell's values scatter about the glass's. Springs kept the hot anions from pairing. So fast a quench leaves more disorder than a real glass has, and the composition may really crystallise or unmix. VASP then calculated the cells in r²SCAN+rVV10 at one k-point, without spin. A cell counts as relaxed if no force is over 0.15 eV/Å. A learned potential proposes how the ions follow a strain or a field, and directions in which it slides are pinned. That can leave one cell's modulus a fifth too high. The moduli are Voigt's averages, an upper bound. Neighbours are counted within 1.32 times the cation's usual distance to its three nearest anions, and their means are over the cations. The mean bond length averages each kind of bond's median. The formation energy is from the elements' crystals and molecules, whose runs had their own cutoff and k-meshes, with no correction. The electrons' responses are plain r²SCAN's. The spectrum is of independent electrons on a finer mesh, with the empty bands raised by HSE06's shift. Tauc's line is fitted where α is 30,000 to 200,000 per cm, and no gap is given where it ends well below the cells' lowest transitions. The index is at 633 nm, from ε∞ in a finite field, with that spectrum's dispersion.", "check_against_measurements": {"summary": "Against measurements on dense films and bulk glasses of oxides and oxynitrides, this method's mean error, and its root-mean-square error in a change, were: density 1% low and 5% (45 cases); Young's modulus 18% low and 21% (29 cases); index 1% high and 3% (34 cases); dielectric constant κ 3% low and 37% (76 cases); Tauc gap 13% low and 23% (31 cases, and 1 with no value). Over amorphous materials of all sorts, they were 1% high and 2% for 50 bond lengths, and 1% high and 13% for 53 coordination numbers. No formation energy or thermal conductivity was compared.", "properties": {"density": {"bar": "met", "least_change_taken_as_resolved": "12%"}, "Young's modulus": {"bar": "missed, with an error in a change of 21% (23% among films), against a bar of 11% and 64% for predicting no change", "least_change_taken_as_resolved": "26%"}, "refractive index": {"bar": "missed, with an error in a change of 4.1% among films, against a bar of 3.5% and 19% for predicting no change", "least_change_taken_as_resolved": "7%"}, "dielectric constant κ": {"bar": "missed, with an error in a change of 37% (45% among films), against a bar of 15% and 90% for predicting no change", "least_change_taken_as_resolved": "57%"}, "Tauc gap": {"bar": "missed, with an error in a change of 23%, against a bar of 9% and 39% for predicting no change", "least_change_taken_as_resolved": "26%"}, "mean bond length": {"bar": "missed, with an error in a change of 2.7% among films, against a bar of 2% and 22% for predicting no change", "least_change_taken_as_resolved": "4%"}, "mean coordination number": {"bar": "missed, with an error in a change of 13% (15% among films), against a bar of 10% and 69% for predicting no change", "least_change_taken_as_resolved": "17%"}}}, "known_limit": "In the comparison with measurements, five of nine films with much La or Zr had a calculated κ of 1.6 to 1.8 times the measured one, though two of LaLuO₃ had a third too little. So a rise in κ that comes from adding either may not be real.", "atoms_in_the_cell": {"Al": 11, "Hf": 7, "La": 22, "N": 13, "O": 44}, "density_g_per_cm3": 6.307, "youngs_modulus_gpa": 101.384, "mean_coordination": 5.65, "mean_bond_length_angstrom": 2.301, "formation_energy_ev_per_atom": -3.083, "bulk_modulus_gpa": 93.719, "shear_modulus_gpa": 38.412, "failures": [], "structure_from_the_learned_potential": {"cubic_cell_side_angstrom": 11.316, "positions_angstrom": {"Al": [[1.671, 4.032, 7.02], [10.174, 3.893, 1.867], [10.858, 1.997, 6.9], [8.572, 4.418, 11.297], [9.844, 6.762, 2.663], [6.576, 8.58, 5.424], [10.926, 10.875, 8.582], [3.632, 5.999, 7.542], [4.909, 6.93, 4.606], [1.71, 1.35, 9.237], [10.168, 1.437, 3.759]], "Hf": [[7.724, 9.765, 8.771], [0.689, 3.714, 3.968], [1.253, 7.286, 8.476], [6.568, 6.089, 2.424], [5.536, 7.559, 8.647], [11.074, 6.525, 5.297], [6.386, 8.387, 0.063]], "La": [[0.479, 9.383, 2.922], [9.72, 9.722, 5.931], [8.436, 4.07, 5.258], [8.649, 6.093, 8.267], [2.187, 1.023, 5.742], [2.239, 9.885, 11.094], [4.234, 10.432, 2.95], [5.725, 0.323, 11.19], [10.198, 0.897, 0.409], [4.035, 10.459, 8.264], [2.468, 2.442, 1.362], [6.655, 0.684, 5.584], [4.769, 2.829, 8.028], [8.04, 2.026, 8.725], [6.873, 2.481, 2.18], [2.487, 8.419, 5.63], [2.22, 6.538, 1.767], [0.614, 4.35, 10.006], [8.097, 9.921, 2.398], [10.166, 8.091, 10.891], [4.152, 3.906, 4.116], [4.977, 4.67, 10.969]], "N": [[6.677, 8.59, 7.247], [2.025, 5.368, 8.241], [5.102, 5.494, 8.535], [0.617, 4.713, 5.717], [11.121, 2.391, 2.408], [5.092, 9.17, 10.041], [0.396, 7.905, 6.682], [3.347, 7.887, 7.911], [10.234, 5.038, 3.332], [1.019, 2.518, 7.901], [5.989, 9.682, 1.629], [7.378, 7.454, 9.691], [1.405, 10.845, 8.993]], "O": [[10.952, 0.19, 6.888], [3.222, 3.381, 6.355], [2.47, 4.62, 0.072], [5.558, 1.056, 3.59], [3.96, 6.069, 5.762], [10.147, 11.001, 3.703], [8.494, 1.98, 4.061], [10.198, 5.04, 0.449], [11.11, 7.419, 1.615], [7.85, 0.567, 1.184], [6.023, 2.651, 10.222], [10.752, 6.413, 9.195], [9.922, 0.77, 9.456], [8.235, 7.239, 1.938], [6.656, 4.417, 3.619], [2.113, 10.411, 4.478], [4.82, 8.698, 4.874], [8.234, 11.042, 7.178], [2.574, 8.886, 1.903], [9.414, 2.921, 7.098], [1.27, 7.89, 10.426], [1.346, 7.248, 4.029], [1.022, 2.013, 10.779], [4.431, 0.606, 6.543], [5.456, 6.727, 0.795], [4.629, 3.31, 1.717], [6.683, 2.752, 6.719], [2.389, 2.272, 3.892], [6.429, 0.062, 8.994], [8.097, 9.638, 10.92], [8.934, 2.968, 0.934], [6.675, 7.03, 4.483], [3.543, 0.287, 0.993], [4.532, 6.168, 3.106], [9.825, 9.423, 8.624], [9.214, 6.096, 6.056], [2.145, 4.574, 2.919], [11.274, 10.136, 0.697], [11.182, 2.062, 5.109], [7.137, 4.797, 0.918], [8.579, 4.202, 9.601], [7.53, 9.841, 4.7], [3.515, 1.278, 9.34], [10.002, 7.964, 4.018]]}}, "structure_relaxed_by_dft": {"cubic_cell_side_angstrom": 11.305, "positions_angstrom": {"Al": [[1.672, 4.034, 7.005], [10.158, 3.9, 1.857], [10.849, 1.989, 6.89], [8.56, 4.425, 11.274], [9.826, 6.759, 2.666], [6.587, 8.567, 5.414], [10.917, 10.85, 8.559], [3.629, 5.994, 7.545], [4.918, 6.914, 4.612], [1.703, 1.337, 9.224], [10.156, 1.441, 3.755]], "Hf": [[7.735, 9.75, 8.775], [0.684, 3.702, 3.954], [1.265, 7.296, 8.483], [6.553, 6.088, 2.425], [5.548, 7.545, 8.631], [11.065, 6.509, 5.29], [6.37, 8.379, 0.078]], "La": [[0.476, 9.372, 2.941], [9.698, 9.697, 5.928], [8.395, 4.063, 5.27], [8.665, 6.104, 8.257], [2.182, 1.027, 5.739], [2.23, 9.892, 11.108], [4.227, 10.441, 2.972], [5.709, 0.344, 11.17], [10.172, 0.89, 0.419], [4.024, 10.434, 8.26], [2.458, 2.455, 1.348], [6.648, 0.676, 5.588], [4.761, 2.831, 8.013], [8.042, 2.019, 8.719], [6.879, 2.489, 2.177], [2.498, 8.373, 5.616], [2.234, 6.541, 1.745], [0.592, 4.337, 9.979], [8.106, 9.919, 2.377], [10.165, 8.063, 10.905], [4.146, 3.898, 4.103], [4.973, 4.665, 10.957]], "N": [[6.709, 8.584, 7.237], [2.016, 5.37, 8.227], [5.107, 5.486, 8.528], [0.608, 4.692, 5.702], [11.097, 2.395, 2.403], [5.077, 9.16, 10.037], [0.391, 7.892, 6.675], [3.355, 7.88, 7.916], [10.211, 5.035, 3.336], [1.032, 2.504, 7.882], [5.983, 9.675, 1.643], [7.374, 7.461, 9.683], [1.407, 10.821, 8.964]], "O": [[10.947, 0.183, 6.869], [3.225, 3.382, 6.338], [2.443, 4.615, 0.052], [5.537, 1.104, 3.609], [3.954, 6.063, 5.764], [10.123, 10.995, 3.687], [8.483, 1.992, 4.052], [10.177, 5.066, 0.451], [11.104, 7.419, 1.632], [7.838, 0.581, 1.167], [6.049, 2.655, 10.22], [10.764, 6.415, 9.2], [9.905, 0.746, 9.441], [8.226, 7.235, 1.935], [6.621, 4.411, 3.626], [2.117, 10.381, 4.503], [4.83, 8.687, 4.882], [8.239, 11.032, 7.184], [2.577, 8.9, 1.913], [9.405, 2.911, 7.088], [1.297, 7.88, 10.444], [1.337, 7.225, 4.019], [1.007, 1.991, 10.76], [4.421, 0.58, 6.529], [5.426, 6.717, 0.793], [4.625, 3.307, 1.678], [6.662, 2.76, 6.707], [2.378, 2.258, 3.868], [6.432, 0.063, 8.987], [8.105, 9.618, 10.928], [8.937, 2.973, 0.902], [6.68, 7.019, 4.471], [3.534, 0.297, 1.016], [4.52, 6.173, 3.106], [9.826, 9.392, 8.612], [9.196, 6.099, 6.047], [2.143, 4.571, 2.899], [11.244, 10.124, 0.717], [11.166, 2.06, 5.104], [7.138, 4.803, 0.924], [8.6, 4.202, 9.578], [7.521, 9.841, 4.683], [3.507, 1.282, 9.343], [9.988, 7.961, 4.019]]}}, "run_times": ["melt and quench on the learned potential PET-MAD-S 1.6 (with VASP's single points, to correct its pressure), 6 runs (97 to 104 atoms): 5,162 to 8,750 s each on 4 vCPUs (AMD EPYC, Intel Xeon).", "r²SCAN+rVV10 relaxation in VASP, 6 runs (97 to 104 atoms): 359 to 2,083 s each on 16 vCPUs (AMD EPYC, Intel Xeon).", "r²SCAN response to a field in VASP, 4 runs (97 to 102 atoms): 2,865 to 5,089 s each on 16 vCPUs (AMD EPYC).", "r²SCAN+rVV10 force constants in VASP, 4 runs (97 to 102 atoms): 1,130 to 1,593 s each on 16 vCPUs (AMD EPYC, Intel Xeon).", "r²SCAN+rVV10 elastic constants in VASP, 6 runs (97 to 104 atoms): 1,346 to 2,719 s each on 16 vCPUs (AMD EPYC, Intel Xeon).", "HSE06 levels in VASP, 4 runs (97 to 102 atoms): 459 to 556 s each on 16 vCPUs (AMD EPYC, Intel Xeon).", "r²SCAN optical spectrum in VASP, 4 runs (97 to 102 atoms): 1,041 to 1,952 s each on 16 vCPUs (AMD EPYC)."]}